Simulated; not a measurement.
{"formula": "Ti2Nb3Mo2", "space_group": "C2/m", "property": "relaxed structure and formation energy", "method": {"name": "r²SCAN", "program": "dft", "known_error": "On alloys and other crystals with few anions or none in our tests, it missed measured formation enthalpies by 0.05 eV per atom and volumes by 1.5% on average. Its competing phases and elements may have used any of our builds. Put on one zero, their energies agreed within 0.13 meV per atom in nine of ten, but about one magnetic run in fifty ended in another state."}, "notes": ["A learned potential took the relaxation's first steps, and DFT finished it. No distortion of lower symmetry was looked for, except any that an order of spins or orbitals brings, so the crystal may be unstable against one.", "The hull is built from a list of measured and predicted phases of these elements, in the same method. Most of those were relaxed by a learned potential and then loosely by DFT, which in a few left the potential's cell as it was.", "In our tests the cohesive energies of 22 transition metals missed by 0.4 eV per atom on average, and a compound carries its elements' errors in proportion.", "The states at the Fermi level are averaged over about 0.1 eV.", "A label such as Nb1 counts that element's sites, in the structure's order.", "The formation energy is relative to ω-Ti (lower in r²SCAN than its usual form), bcc Nb and bcc Mo.", "Our list of phases has no other structure of this formula, so none was compared."], "values": {"formation_energy_eV_per_atom": -0.037, "energy_above_hull_meV_per_atom": 46, "cohesive_energy_eV_per_atom": 5.74, "band_gap_eV": 0.0, "states_at_fermi_level_per_eV_per_atom": 1.13, "unenhanced_sommerfeld_coefficient_mJ_per_K2_per_mol_of_atoms": 2.67, "density_g_per_cm3": 7.94, "volume_Å3_per_atom": 16.91, "magnetic_order": "none", "dimensions_of_bonding": 3, "is_polar": false, "nearest_neighbours_Å": {"Ti–Mo": 2.72, "Nb–Mo": 2.74, "Nb–Nb": 2.75}, "neighbours": {"Ti": "4 Mo (2 at 2.72, 1 at 3.17 and 1 at 3.39 Å), 7 Nb at 2.83 to 3.05 Å and 3 Ti (1 at 3.21 and 2 at 3.24 Å)", "Nb1": "6 Mo (4 at 2.74 and 2 at 3.22 Å), 4 Ti at 2.91 Å and 4 Nb (2 at 3.14 and 2 at 3.24 Å)", "Nb2": "6 Nb (2 at 2.75 and 4 at 3.14 to 3.44 Å), 3 Mo (2 at 2.80 and 1 at 3.36 Å) and 5 Ti (2 at 2.83, 2 at 2.88 and 1 at 3.05 Å)", "Mo": "4 Ti (2 at 2.72, 1 at 3.17 and 1 at 3.39 Å), 6 Nb (4 at 2.74 to 2.80 and 2 at 3.22 to 3.36 Å) and 4 Mo (2 at 2.75 and 2 at 3.24 Å)"}, "lowest_mixture_of_other_formulas": [{"formula": "Nb3Mo2", "space_group": "I4/mmm", "share_of_atoms": 0.714, "formation_energy_eV_per_atom": -0.117, "structure_is_from": "Alexandria"}, {"formula": "Ti", "share_of_atoms": 0.286}], "energy_above_that_mixture_meV_per_atom": 46}, "structure": {"cell": {"a": 10.118, "b": 3.237, "c": 7.352, "beta": 100.44}, "sites": [["Ti", "4i", 0.4194, 0, 0.2908], ["Nb", "2a", 0, 0, 0], ["Nb", "4i", 0.1472, 0, 0.4146], ["Mo", "4i", 0.286, 0, 0.8663]], "relaxed_in": "r²SCAN", "before_relaxation": {"source": "a calculated one from the Alexandria database", "space_group": "C2/m", "cell": {"a": 10.183, "b": 3.236, "c": 7.361, "beta": 100.17}, "sites": [["Ti", "4i", 0.42, 0, 0.2894], ["Nb", "2a", 0, 0, 0], ["Nb", "4i", 0.1461, 0, 0.417], ["Mo", "4i", 0.2859, 0, 0.8654]]}}, "notes_on_the_results": {"notes": ["No lower state came from starting with parallel or opposed spins."]}, "run_times": {"relaxation_and_ground_state": ["The learned potential PET-MAD, first guess at the structure, which DFT may not use (7 atoms): 12 s on 4 vCPUs (AMD EPYC).", "r²SCAN single point, 15 runs (7 atoms): from 12 s (324 k-points, light settings) to 41 s (324 k-points, spin-polarised, light settings) on 4 vCPUs (AMD EPYC), summing to 5.6 min.", "r²SCAN single point, 5 runs: from 11 s (7 atoms, 768 k-points) to 24 s (14 atoms, 162 k-points, spin-polarised, light settings) on 16 vCPUs (AMD EPYC), summing to 88 s.", "r²SCAN relaxation, 2 runs (7 atoms): 17 s (400 k-points, 7 steps) and 21 s (768 k-points, 5 steps) on 16 vCPUs (AMD EPYC).", "r²SCAN single point with band energies (7 atoms, 400 k-points, bands at 482 k-points): 8 s on 16 vCPUs (AMD EPYC).", "Together these used 59 vCPU-minutes."]}}